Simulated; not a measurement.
{"property": "capture of carriers at a defect's level", "host": "rhombohedral LaAlO₃", "formula": "LaAlO3", "space_group": "R-3c", "defect": "a vacancy of Al", "symbol": "v_Al", "level": "(+2/+1)", "series": ["Capture at the levels of v_Al in rhombohedral LaAlO₃", "Capture at the (+2/+1) level of v_Al in rhombohedral LaAlO₃, alone and with a neighbouring defect", "Capture at the (+2/+1) level of defects on a site of Al in rhombohedral LaAlO₃", "Capture at the (+2/+1) level of a vacancy on a cation's site, in several hosts"], "method": "Every value is calculated by DFT, and not measured, in our plane-wave PAW DFT code. Each is under its method's name: the screened hybrid HSE06; DD-r²SCAN, which is r²SCAN with a share of 1/ε∞ = 0.226 of unscreened exact exchange; the middle-range hybrid HISS; or plain r²SCAN, whose gap is too narrow. The cell has 160 sites, on r²SCAN's lattice, with one mean-value k-point and smooth cutoffs centred on 510 eV (HSE06 and HISS) and 540 eV (DD-r²SCAN and r²SCAN). Each charge's start came from a search of many sites, shapes and spins in r²SCAN and HSE06, on an earlier build. HSE06 relaxed those starts. To find two states that a downhill path joins, one charge's structure is then given the other charge and relaxed. Each method relaxed both states at those spins, and followed each along the line through the minima, with closed shells kept unpolarised. Lower electronic states were searched for at both minima's structures, and not at the other points. The points take a looser SCF tolerance than the default, which moved a test's energy by under 0.2 meV. Where the carrier leaves its orbital on the defect, the difference of the two curves is extended as a straight line. Levels have Kumagai and Oba's correction (Phys. Rev. B 89, 195205), and count from that method's own band edges. The ions beyond the cell are added, as a second vibration that a point charge displaces, to the relaxation energies, Huang–Rhys factors, light, barriers and cross-sections. Cross-sections follow Alkauskas, Yan and Van de Walle (Phys. Rev. B 90, 075202), on each method's anharmonic curves. All take HSE06's electron–phonon coupling with the bands within 26 meV of the edge, uncorrected for the cell's charge, and a point charge's Sommerfeld factor at HSE06's harmonic mean mass. That analysis is by our own code. There is no spin–orbit coupling, dispersion term, vibrational entropy or narrowing of the gap by vibrations.", "lab_check": {"result": "This kind missed most of the marks that were set before it was compared with measurements. Only its levels passed. The figures are HSE06's, mostly for Si, Ge and GaN, and no gate oxide or silicon nitride was checked.", "levels": "Passed in HSE06 and DD-r²SCAN, and missed in the other two. 55 of 57 were found, and missed by 0.13 eV on average (10% of the gap), and by up to 0.67. DD-r²SCAN's missed by 0.13, HISS's by 0.18 and r²SCAN's by 0.28. Differences within a host missed by 0.14 eV, which is 90% of their mean size, though those over 0.2 eV had the right sign in 93% of pairs. The only three in oxides (Ga₂O₃ and ZnO) were all about 0.4 eV too shallow (34 to 71% of their depth). HSE06's gaps of GaN and AlN are 8% too narrow, and the other hybrids' 5 to 16% too wide. Oxides' gaps may be further off.", "relaxation_energies": "Missed. 20 were too large by 0.17 eV on average (53% of the measured mean), as an offset and not a factor, and the other hybrids' were larger still. In GaN about 0.07 eV of that comes from how the measured ones are defined. Changes within a host were good to 28%, and those over 0.1 eV had the right sign in 96% of pairs. Ten phonon energies were 37% too low, largely as they leave out the ions beyond the cell.", "light": "Missed. All 16 energies were too low, by 0.45 eV on average (17%; DD-r²SCAN's missed by 12% and HISS's by 11%) and by up to 1.3 in ZnO, though changes over 0.2 eV within a host all had the right sign. Ten widths in GaN were within 11% on average, but their order was unreliable.", "cross_sections": "Missed badly. 30 of 44 got a value. The 16 that release under three times their relaxation energy were off by a median factor of 10, and by up to 10⁵. The other 14 were off by a median factor of about 6,000, and by up to 10¹⁰ or more, nearly all too low, as were all 7 at attractive centres.", "barriers": "Missed. The cross-sections' own had a value for only 11, which missed by 0.02 eV on average, or as much as their size. Of the 16 classical barriers on the curves, 8 were under 0.1 eV, and the rest were 0.12 to 2.3 eV. So a high barrier or a small cross-section here doesn't show that the real capture is slow."}, "known_error": "A random sample, of 69 levels of 25 defects, was repeated in HSE06 in a cell about twice as large, at one k-point. In gaps over 2 eV the levels moved by 0.3% of the gap on average, the relaxation energies by 1.5% of their mean and the barriers by 5% of theirs. In narrower gaps those were 1.3%, 7% and 27%, the last mostly in a few cases. Cross-sections typically moved under twofold, but at worst by over 10⁵ (in Ge). By the later, fuller set of those repeats, about one in nine distances between the minima, and one in seven Huang–Rhys factors, moved by 10% or more. Searching 26 crossings in all coordinates changed their barriers by about 20% of their mean, and lowered 5 by over 0.1 eV. In a small cell, VASP's HSE06 repeated 172 sums of the two relaxation energies to 0.3% of their mean in the wider gaps, and to 0.5% in the narrower. In one more it ended in another electronic state, and was 55% higher. A barrier that rests on an extended curve is rough. Searching 61 defects again, with three times the random moves, found a lower state at 7 of their 183 stable charges (4%).", "definitions": "Q is the mass-weighted distance along the straight line from the higher charge's minimum (x = 0) to the lower's (x = 1). A charge's relaxation energy is its energy at the other's structure above its own minimum. Its phonon energy is from the cell's curvature along Q about that minimum, and its Huang–Rhys factor counts the phonons in its relaxation. A barrier on the curves is the least classical energy at which the two states meet, with the carrier at its band's edge. Tunnelling or a crossing off the line can make a real activation energy far lower, and a repulsive centre's field adds to it. Marcus's is (released − λ)²/4λ, for the mean relaxation energy λ, where the two are within twofold. A capture is inverted if it releases more than the final charge's relaxation energy. Light's energies are vertical ones, between the level and that band's edge. They're given where they lie in the gap and both charges keep the carrier on the defect, and don't show that it glows. A width is at half height, for a Gaussian. It takes one vibration along the line for all those in the cell, and so is narrower than they would give wherever soft and stiff ones both take part. A cross-section is for direct capture by many phonons alone, into one final structure, and is the coefficient over √(3kT/m), with the density-of-states mass. It leaves out capture through excited or hydrogen-like states, other vibrations, Auger capture and light, so a real one can be far larger. The carrier is taken to be in its band, though many oxides trap holes by themselves. A host's atom between the sites, with an empty site beside it, has sometimes just swung aside by about 1 Å, with its bonds whole. A small v is a vacancy.", "notes_with_values_in_HSE06_unless_they_name_another_method": ["Some of these results are doubtful; see the notes after them."], "band_gap_eV": {"HSE06": 5.47, "DD-r²SCAN": 6.24, "HISS": 6.16, "r²SCAN": 4.39}, "level_above_valence_band_eV": {"HSE06": 0.61, "DD-r²SCAN": 1.08, "HISS": 1.07, "r²SCAN": 0.0}, "distance_between_the_minima_u½Å": {"HSE06": 3.62, "DD-r²SCAN": 3.73, "HISS": 3.91, "r²SCAN": 2.73}, "longest_move_of_an_atom_Å": {"HSE06": 0.29, "DD-r²SCAN": 0.28, "HISS": 0.27, "r²SCAN": 0.2}, "part_of_each_relaxation_energy_from_ions_beyond_the_cell_eV": 0.33, "states": [{"charge": 2, "net_spin_μB": 3, "structure_in_HSE06": "A 6-fold site of Al is empty. Of the host's other atoms, these have drawn together: O–O from 2.70 to 1.31 Å. Of the host's other atoms, these have drawn apart: Al–O from 1.90 to 2.83 Å and Al–O from 1.90 to 2.48 Å.", "relaxation_is_a_rough_one_from_an_extended_curve_in": "HSE06, DD-r²SCAN and r²SCAN", "relaxation_energy_eV": {"HSE06": 1.05, "DD-r²SCAN": 1.23, "HISS": 1.33, "r²SCAN": 0.58}, "phonon_energy_meV": {"HSE06": 24, "DD-r²SCAN": 25, "HISS": 25, "r²SCAN": 17}, "Huang_Rhys_factor": {"HSE06": 34.0, "DD-r²SCAN": 41.0, "HISS": 45.0, "r²SCAN": 19.0}}, {"charge": 1, "net_spin_μB": 2, "structure_in_HSE06": "A 6-fold site of Al is empty. Of the host's other atoms, these have drawn together: O–O from 2.70 to 1.31 Å. Of the host's other atoms, these have drawn apart: Al–O from 1.90 to 2.76 Å and Al–O from 1.90 to 2.53 Å.", "relaxation_energy_eV": {"HSE06": 1.45, "DD-r²SCAN": 1.53, "HISS": 1.61, "r²SCAN": 0.83}, "phonon_energy_meV": {"HSE06": 29, "DD-r²SCAN": 29, "HISS": 28, "r²SCAN": 27}, "Huang_Rhys_factor": {"HSE06": 43.0, "DD-r²SCAN": 46.0, "HISS": 50.0, "r²SCAN": 23.0}}], "electron_capture": {"reaction": "v_Al(+2) + e⁻ → v_Al(+1)", "centre": "attractive", "energy_released_eV": {"HSE06": 4.86, "DD-r²SCAN": 5.16, "HISS": 5.09, "r²SCAN": 4.39}, "barrier_rests_on_an_extended_curve_in": "HSE06, DD-r²SCAN, HISS and r²SCAN", "barrier_on_the_curves_eV": {"r²SCAN": "over 2.5"}, "Marcus's_barrier_eV": {"HSE06": "over 2.5", "DD-r²SCAN": "over 2.5", "HISS": 2.22, "r²SCAN": "over 2.5"}, "emitted_light_eV": {"HSE06": 3.41, "DD-r²SCAN": 3.63, "HISS": 3.48, "r²SCAN": 3.55}, "its_width_at_0_K_eV": {"DD-r²SCAN": 0.55, "HISS": 0.57, "r²SCAN": 0.44}, "doubts_on_the_cross_section": "In HSE06 the capture releases over three times its relaxation energy, where one vibration gives far too little, and other routes usually take over. The coupling was taken at a minimum beyond the stretch over which the curves follow one orbital, so it may be another orbital's. An attractive centre often captures much faster through its hydrogen-like states.", "direct_multiphonon_cross_section_at_300_K_cm²": {"HSE06": "under 1e-24", "DD-r²SCAN": "under 1e-24", "HISS": "under 1e-24", "r²SCAN": "under 1e-24"}, "in_HSE06": {"coupling_eV_per_u½Å": 0.029, "coupling_taken_at": "v_Al(+2)", "Sommerfeld_factor_at_300_K": 9.0}}, "hole_capture": {"reaction": "v_Al(+1) + h⁺ → v_Al(+2)", "centre": "repulsive", "energy_released_eV": {"HSE06": 0.61, "DD-r²SCAN": 1.08, "HISS": 1.07, "r²SCAN": 0.0}, "barrier_rests_on_an_extended_curve_in": "HSE06, DD-r²SCAN and r²SCAN", "barrier_on_the_curves_eV": {"HSE06": 0.06, "DD-r²SCAN": 0.01, "HISS": 0.02}, "Marcus's_barrier_eV": {"HSE06": 0.08, "DD-r²SCAN": 0.02, "HISS": 0.03, "r²SCAN": 0.18}, "absorbed_light_that_frees_the_carrier_eV": {"HSE06": 2.05, "DD-r²SCAN": 2.61, "HISS": 2.68, "r²SCAN": 0.84}, "doubts_on_the_cross_section": "The coupling was taken at a minimum beyond the stretch over which the curves follow one orbital, so it may be another orbital's.", "direct_multiphonon_cross_section_at_300_K_cm²": {"HSE06": 5.3e-17, "DD-r²SCAN": 3.9e-16, "HISS": 2.7e-16, "r²SCAN": 7.4e-19}, "its_range_among_the_hybrids_in_decades": 0.9, "in_HSE06": {"coupling_eV_per_u½Å": 0.018, "coupling_taken_at": "v_Al(+2)", "Sommerfeld_factor_at_300_K": 0.03, "coefficient_at_300_K_cm³_per_s": 3.8e-10, "cross_section_cm²": {"150 K": 1.1e-17, "450 K": 1.1e-16}, "its_activation_energy_near_300_K_eV": 0.05}}, "agreement_between_methods": {"the_level_lies": {"in the gap's lower half": "HSE06, DD-r²SCAN, HISS and r²SCAN"}, "the_lower_barrier_on_the_curves_is": {"the hole's": "HSE06, DD-r²SCAN, HISS and r²SCAN"}, "the_electron's_capture_is": {"inverted": "HSE06, DD-r²SCAN, HISS and r²SCAN"}, "the_hole's_capture_is": {"not inverted": "HSE06, DD-r²SCAN, HISS and r²SCAN"}, "range_of_λ_among_the_hybrids_as_percent_of_its_mean": 16}, "atoms_in_HSE06": {"orbital_that_takes_the_carrier": "By Löwdin's projections at x = 0.5 and one k-point, which can make like atoms differ, it has 52% on O5 (mostly p) and 21% on O7 (mostly p), and 7% on the half of the atoms that is furthest from the defect.", "bonds_and_near_distances_that_change_most_Å_from_+2_to_+1": ["La1–O5 2.899 → 2.479", "O5–O7 2.29 → 2.62", "La1–O8 2.815 → 3.022", "O5–La3 3.141 → 2.950", "La5–O5 2.516 → 2.657", "La4–O9 2.744 → 2.877", "O5–O3 3.168 → 3.037", "La4–O1 3.399 → 3.276", "O5–O2 3.552 → 3.491", "O4–O5 3.002 → 2.944"], "shortest_distances_between_a_vacancy's_neighbours_Å": ["O–O 1.31 → 1.31 (2.70 in the perfect crystal)", "O–O 2.61 → 2.62 (2.68 in the perfect crystal)", "O–O 2.64 → 2.63 (2.70 in the perfect crystal)", "O–O 2.68 → 2.65 (2.68 in the perfect crystal)", "O–O 2.70 → 2.70 (2.68 in the perfect crystal)", "O–O 2.76 → 2.74 (2.70 in the perfect crystal)"], "columns": "atom | place at x = 0, in Å from the defect's middle | move to x = 1, in Å | moments at x = 0 and 1, in μB | Bader charges likewise", "nearest_atoms": ["O1 | -0.40 0.70 -1.15 | -0.07 -0.01 0.01 | 0.44 0.44 | -0.41 -0.42", "O2 | 0.89 0.52 -1.10 | -0.07 0.01 -0.03 | 0.44 0.44 | -0.46 -0.45", "O3 | 1.33 -1.01 1.09 | 0.08 0.02 -0.06 | 0.06 0.04 | -1.47 -1.48", "O4 | 0.18 1.67 1.21 | 0.06 0.06 -0.05 | 0.02 0.00 | -1.48 -1.49", "O5 | -1.80 -0.57 0.95 | 0.21 -0.01 0.20 | 0.63 0.02 | -1.03 -1.48", "O6 | -0.38 -1.94 -0.99 | 0.00 0.00 -0.02 | 0.63 0.62 | -1.03 -1.04", "La1 | 0.02 0.07 3.12 | -0.04 -0.05 -0.14 | 0.01 0.00 | 2.21 2.20", "La2 | 2.58 1.53 1.13 | 0.03 0.01 0.00 | 0.00 0.00 | 2.20 2.19", "La3 | 0.05 -3.10 1.11 | -0.03 0.06 0.00 | 0.00 0.00 | 2.20 2.20", "La4 | -2.70 1.66 1.16 | 0.04 -0.12 -0.02 | 0.00 0.00 | 2.20 2.19", "La5 | -2.76 -1.61 -1.13 | 0.02 0.03 0.10 | 0.00 0.00 | 2.21 2.21", "O7 | -4.06 -0.92 1.08 | -0.13 -0.04 0.03 | 0.26 0.00 | -1.41 -1.59", "O8 | 1.27 0.94 5.48 | 0.03 0.01 0.04 | 0.00 0.00 | -1.59 -1.60", "O9 | -4.10 4.02 1.10 | 0.01 0.01 0.02 | 0.00 0.00 | -1.59 -1.59"]}, "curves_in_HSE06": {"columns": "x | Q in u½Å | the cell's energy in eV above its own minimum, of v_Al(+2) | of v_Al(+1). Brackets mark a point that the curve leaves out, as one charge's electrons are changing their state there or before it, and a dash one that wasn't obtained.", "points": ["-1.55 | -5.62 | 2.618 | –", "-1.17 | -4.22 | 1.417 | –", "-0.79 | -2.84 | 0.616 | –", "-0.40 | -1.47 | 0.157 | (1.548)", "0.00 | 0.00 | 0.000 | (1.119)", "0.25 | 0.91 | 0.054 | 0.671", "0.50 | 1.81 | 0.206 | 0.308", "0.75 | 2.72 | 0.422 | 0.079", "1.00 | 3.62 | (0.616) | 0.000", "1.33 | 4.84 | (0.828) | 0.157", "1.65 | 5.97 | – | 0.627", "1.94 | 7.04 | – | 1.436", "2.23 | 8.07 | – | 2.646"]}, "host_crystal": {"primitive_cell_Å": ["-2.6844 1.5498 4.3704", "-2.6844 -1.5498 -4.3704", "0.0000 -3.0997 4.3704"], "supercell_matrix": [[-1, 1, -1], [-1, 1, 3], [3, 1, -1]], "nearest_image_Å": 13.1, "means_over_directions_in_r²SCAN": {"optical_permittivity": 4.42, "static_permittivity": 27.1, "mean_longitudinal_optical_phonon_meV": 78}, "masses_of_one_band_and_valley_in_HSE06": {"electron": {"density_of_states": 0.57, "harmonic_mean": 0.56}, "hole": {"density_of_states": 2.6, "harmonic_mean": 1.6}}}, "notes_on_the_results": {"notes_with_values_in_HSE06_unless_they_name_another_method": ["The search for starts, in HSE06 or r²SCAN, met a state well under its own lowest v_Al(+2), at this charge or another, in which the host had rearranged further or another defect had formed. That state wasn't taken as a start.", "In the search for starts v_Al(+2) had another spin within 0.1 eV, so its spin is undecided.", "The search for starts, in HSE06 or r²SCAN, met a state well under its own lowest v_Al(+1), at this charge or another, in which the host had rearranged further or another defect had formed. That state wasn't taken as a start.", "When the lowest v_Al(+1) was given a hole, it relaxed to a state 0.07 eV above the lowest v_Al(+2).", "In HSE06 the carrier changes its orbital on the defect between the minima. The curves keep to one orbital, so barriers beyond that change are less sure."]}, "run_times": ["HSE06 relaxation and search for lower electronic states in our DFT code, 4 runs (159 atoms): 28 to 57 s each on one H100.", "HSE06 in our DFT code: both charges' relaxations, the points of both curves, and the searches for lower electronic states (159 atoms): 226 s on one H100.", "HSE06 relaxation of the perfect supercell, and band edges in the primitive cell, in our DFT code (160 atoms): 13 s on one H100.", "HSE06 electron–phonon couplings with the band edges in our DFT code (159 atoms): 211 s on one H100.", "DD-r²SCAN in our DFT code: both charges' relaxations, the points of both curves, and the searches for lower electronic states (159 atoms): 294 s on one H100.", "DD-r²SCAN relaxation of the perfect supercell, and band edges in the primitive cell, in our DFT code (160 atoms): 14 s on one H100.", "HISS in our DFT code: both charges' relaxations, the points of both curves, and the searches for lower electronic states (159 atoms): 344 s on one H100.", "HISS relaxation of the perfect supercell, and band edges in the primitive cell, in our DFT code (160 atoms): 25 s on one H100.", "r²SCAN in our DFT code: both charges' relaxations, the points of both curves, and the searches for lower electronic states (159 atoms): 1,337 s on 32 vCPUs (AMD EPYC 9755).", "r²SCAN relaxation of the perfect supercell, and band edges in the primitive cell, in our DFT code (160 atoms): 40 s on 32 vCPUs (Intel Xeon)."]}